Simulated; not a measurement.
{"formula": "Ba8PdPt2In", "space_group": "P2/m", "property": "relaxed structure and formation energy", "method": {"name": "r²SCAN", "program": "our DFT code", "known_error": "On alloys and other crystals with few anions or none in our tests, it missed measured formation enthalpies by 0.05 eV per atom and volumes by 1.5% on average. Its competing phases and elements may have used any of our builds. Put on one zero, their energies agreed within 0.13 meV per atom in nine of ten, but about one magnetic run in fifty ended in another state."}, "notes": ["The values with spin–orbit coupling rest on a further run, with no atom moved. All the others leave it out. In our tests on six compounds, our DFT code and VASP differed by 0.01 eV per atom on average in the coupling's effect on the formation energy.", "The hull is built from a list of measured and predicted phases of these elements, in the same method. Most of those were relaxed by a learned potential and then loosely by DFT, which in a few left the potential's cell as it was.", "In our tests the cohesive energies of 22 transition metals missed by 0.4 eV per atom on average, and a compound carries its elements' errors in proportion.", "The states at the Fermi level are averaged over about 0.1 eV.", "A label such as Ba1 counts that element's sites, in the structure's order.", "The formation energy is relative to bcc Ba, fcc Pd (ferromagnetic in r²SCAN, unlike the real metal; the moments lower that metal by about 10 meV per Pd atom), fcc Pt and tetragonal In.", "Our list of phases has no other structure of this formula, so none was compared."], "values": {"formation_energy_eV_per_atom": -0.523, "energy_above_hull_meV_per_atom": 64, "cohesive_energy_eV_per_atom": 3.37, "band_gap_eV": 0.0, "states_at_fermi_level_per_eV_per_atom": 0.51, "unenhanced_sommerfeld_coefficient_mJ_per_K2_per_mol_of_atoms": 1.2, "density_g_per_cm3": 4.96, "volume_Å3_per_atom": 47.73, "magnetic_order": "none", "formation_energy_with_spin_orbit_eV_per_atom": -0.499, "band_gap_with_spin_orbit_eV": 0.0, "states_at_fermi_level_with_spin_orbit_per_eV_per_atom": 0.53, "dimensions_of_bonding": 3, "is_polar": false, "nearest_neighbours_Å": {"Ba–Pd": 3.13, "Ba–Pt": 3.13, "Ba–In": 3.45}, "neighbours": {"Ba1": "2 Pt at 3.23 Å and 1 Pd at 3.33 Å", "Ba2": "2 Pt at 3.20 Å and 1 In at 3.49 Å", "Ba3": "1 Pt at 3.13 Å, 1 Pd at 3.13 Å and 1 In at 3.45 Å", "Pd": "6 Ba (4 at 3.13 and 2 at 3.33 Å) [octahedron]", "Pt": "6 Ba (2 at 3.13, 2 at 3.20 and 2 at 3.23 Å) [octahedron, angles 78 to 99°]", "In": "6 Ba (4 at 3.45 and 2 at 3.49 Å) [octahedron, angles 79 to 101°]"}, "lowest_mixture_of_other_formulas": [{"formula": "Ba2Pt", "space_group": "R-3m", "share_of_atoms": 0.443, "formation_energy_eV_per_atom": -0.723, "structure_is_from": "Alexandria"}, {"formula": "Ba5Pd2In", "space_group": "I4/mcm", "share_of_atoms": 0.333, "formation_energy_eV_per_atom": -0.494, "structure_is_from": "Alexandria"}, {"formula": "Ba28In11", "space_group": "Imm2", "share_of_atoms": 0.148, "formation_energy_eV_per_atom": -0.395, "structure_is_by_analogy": true}, {"formula": "Ba3Pt", "space_group": "R-3", "share_of_atoms": 0.076, "formation_energy_eV_per_atom": -0.579, "structure_is_from": "our own calculations"}], "energy_above_that_mixture_meV_per_atom": 64}, "structure": {"cell": {"a": 7.651, "b": 9.773, "c": 7.664, "beta": 91.74}, "sites": [["Ba", "2m", 0.3021, 0, 0.6955], ["Ba", "2n", 0.3156, 0.5, 0.6808], ["Ba", "4o", 0.2079, 0.2283, 0.2051], ["Pd", "1a", 0, 0, 0], ["Pt", "2l", 0.5, 0.2452, 0.5], ["In", "1b", 0, 0.5, 0]], "relaxed_in": "r²SCAN", "before_relaxation": {"source": "a calculated one from the Alexandria database", "space_group": "P2/m", "cell": {"a": 7.614, "b": 9.809, "c": 7.767, "beta": 91.33}, "sites": [["Ba", "2m", 0.2817, 0, 0.6765], ["Ba", "2n", 0.2933, 0.5, 0.6601], ["Ba", "4o", 0.2293, 0.229, 0.1849], ["Pd", "1a", 0, 0, 0], ["Pt", "2l", 0.5, 0.246, 0.5], ["In", "1b", 0, 0.5, 0]]}}, "notes_on_the_results": {"notes": ["DFT reaches this structure both by itself and after a learned potential has taken the relaxation's first steps. No distortion of lower symmetry was looked for, except any that an order of spins or orbitals brings, so the crystal may be unstable against one.", "The crystal's structure is within 0.1 Å of space group Cmmm.", "No moments survive from a start with parallel spins."]}, "run_times": {"relaxation_and_ground_state": ["The learned potential PET-MAD, first guess at the structure, which DFT may not use (12 atoms): 16 s on 4 vCPUs (AMD EPYC).", "Our DFT code, r²SCAN single point, 3 runs (12 atoms): from 20 s (60 k-points, light settings) to 75 s (3×3×3 k-mesh, spin-polarised) on 4 vCPUs (AMD EPYC), summing to 2.4 min.", "Our DFT code, r²SCAN single point (12 atoms, 60 k-points, spin-polarised, light settings): 17 s on 16 vCPUs (AMD EPYC).", "Our DFT code, r²SCAN relaxation, 8 runs (12 atoms): from 14 s (72 k-points, 2 steps) to 4.0 min (72 k-points, spin-polarised, 11 steps) on 16 vCPUs, summing to 9.8 min.", "Our DFT code, r²SCAN single point with band energies (12 atoms, 90 k-points, bands at 158 k-points): 23 s on 16 vCPUs (AMD EPYC).", "Our DFT code, r²SCAN single point with density of states (12 atoms, 45 k-points, 360-point k-mesh for the density of states): 17 s on 16 vCPUs (AMD EPYC).", "Our DFT code, r²SCAN+SOC single point with density of states (12 atoms, 45 k-points, 360-point k-mesh for the density of states): 1.7 min on 16 vCPUs (AMD EPYC).", "Together these used 3.5 vCPU-hours."]}}